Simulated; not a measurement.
{"formula": "C14H18BrNO3", "space_group": "P-1", "property": "orbital make-up of the electronic states", "method": {"name": "r²SCAN+rVV10, with Löwdin's projections of the states", "program": "our DFT code", "known_error": "In our tests on 61 crystals, our DFT code and VASP agreed within 0.05 eV on a centre and 1 point on a share nine times in ten, but another choice of orbitals often changes a share by 10 to 60% of itself, and typically moves a centre by 0.1 eV, or by 0.3 for an early metal's d and 0.7 for a metal's p."}, "notes": ["Our DFT code projects the states on free atoms' orbitals, made orthogonal by Löwdin's method, and our own script averages over energy, so counts and shares are approximate.", "A shell's centre is the mean energy of the middle 80% of its filled states, over all its element's atoms, and its marks are the means around their 10% and 90% points. Its count includes its share of the bonds, so a formally empty shell has one too.", "Energies are from the valence-band top, and states are counted down to −12 eV. A shell may have gaps between its marks, so its centre is a mean and needn't be a level. Weight in a distant band can pull a mark far out, and the centre too.", "The shares of the highest filled and the lowest empty state are means over any states that are degenerate with them. Those within 0.3 eV can differ, since a flatter band nearby can outweigh that state.", "The rest of the states lies in shells that aren't named, such as most elements' outer s, or in no orbital, as between the atoms.", "These states are calculated without spin–orbit coupling, which would split Br 4p.", "The remaining notes are on the crystal's structure and ground state.", "In a crystal of molecules, the gap in r²SCAN+rVV10 was typically 35 to 45% narrower than by G₀W₀ in our tests."], "caution": "Some of these results are doubtful; see the notes after them.", "structure": {"cell": {"a": 6.687, "b": 9.94, "c": 11.245, "alpha": 87.18, "beta": 79.14, "gamma": 72.99}, "sites": [["C", "2i", 0.0275, 0.3801, 0.3891], ["C", "2i", 0.0462, 0.2664, 0.301], ["C", "2i", 0.0783, 0.3079, 0.8538], ["C", "2i", 0.0695, 0.7572, 0.88], ["C", "2i", 0.125, 0.7326, 0.0974], ["C", "2i", 0.2085, 0.8587, 0.3116], ["C", "2i", 0.2182, 0.6857, 0.9653], ["C", "2i", 0.2405, 0.9064, 0.4185], ["C", "2i", 0.3118, 0.7195, 0.2723], ["C", "2i", 0.3717, 0.8162, 0.4881], ["C", "2i", 0.4289, 0.7222, 0.9276], ["C", "2i", 0.427, 0.8694, 0.9503], ["C", "2i", 0.4466, 0.6306, 0.3441], ["C", "2i", 0.4759, 0.6782, 0.4514], ["H", "2i", -0.0163, 0.1827, 0.3442], ["H", "2i", 0.0477, 0.422, 0.8567], ["H", "2i", 0.0984, 0.4602, 0.3457], ["H", "2i", 0.0906, 0.8468, 0.1005], ["H", "2i", 0.1103, 0.3332, 0.4627], ["H", "2i", 0.1382, 0.2733, 0.7597], ["H", "2i", 0.1054, 0.9317, 0.2588], ["H", "2i", 0.1385, 0.5701, 0.5713], ["H", "2i", 0.2028, 0.2588, 0.906], ["H", "2i", 0.1636, 1.0143, 0.4474], ["H", "2i", 0.2095, 0.2212, 0.2555], ["H", "2i", 0.2541, 0.5717, 0.9565], ["H", "2i", 0.2843, 0.9464, 0.9294], ["H", "2i", 0.3514, 0.562, 0.1543], ["H", "2i", 0.4218, 0.8812, 0.0472], ["H", "2i", 0.4215, 0.3919, 0.4938], ["H", "2i", 0.4283, 0.1106, 0.0991], ["H", "2i", 0.4692, 0.4766, 0.6864], ["O", "2i", 0.0415, 0.1218, 0.109], ["O", "2i", 0.0809, 0.6714, 0.7902], ["O", "2i", 0.4097, 0.3666, 0.1176], ["N", "2i", 0.2953, 0.6684, 0.1642], ["Br", "2i", 0.4079, 0.8844, 0.6357]], "relaxed_in": "r²SCAN+rVV10", "starting_structure": "a measured one from the Crystallography Open Database"}, "values": {"filled_shells": {"C 2p": {"electrons_per_atom": 2.7, "centre_eV": -5.7, "lower_mark_eV": -9.4, "upper_mark_eV": -2.5}, "H 1s": {"electrons_per_atom": 0.7, "centre_eV": -5.94, "lower_mark_eV": -10.1, "upper_mark_eV": -3.7}, "O 2p": {"electrons_per_atom": 4.4, "centre_eV": -4.89, "lower_mark_eV": -8.6, "upper_mark_eV": -1.9}, "N 2p": {"electrons_per_atom": 3.8, "centre_eV": -5.36, "lower_mark_eV": -10.4, "upper_mark_eV": -0.1}, "Br 4p": {"electrons_per_atom": 5.1, "centre_eV": -3.05, "lower_mark_eV": -6.1, "upper_mark_eV": -1.9}}, "shares_within_0.3_eV_of_the_valence_band_top_percent": {"C 2p": 54, "N 2p": 33, "Br 4p": 9, "H 1s": 1, "O 2p": 1, "the rest": 3}, "shares_within_0.3_eV_of_the_conduction_band_bottom_percent": {"C 2p": 56, "O 2p": 31, "H 1s": 7, "the rest": 6}, "shares_of_the_highest_filled_state_percent": {"C 2p": 54, "N 2p": 31, "Br 4p": 11, "H 1s": 1, "O 2p": 1, "the rest": 2}, "shares_of_the_lowest_empty_state_percent": {"C 2p": 55, "O 2p": 30, "H 1s": 8, "the rest": 6}}, "ground_state": {"method": "r²SCAN+rVV10", "program": "our DFT code", "energy_above_hull_meV_per_atom": 197, "magnetic_order": "none"}, "notes_on_the_results": {"notes": ["What a shell has below the lowest energy that is counted, as in the 2s bands of N, O and F, is left out, so its count can be short. That limit may run through a band here, so the marks and centres of H 1s and N 2p may depend on it.", "The remaining notes are on the crystal's structure and ground state.", "Its volume ends 9% smaller than in the measured structure from which it began. The calculation leaves out thermal and zero-point expansion."]}, "run_times": {"this_property": ["Our DFT code, r²SCAN+rVV10 single point with density of states (74 atoms, 36 k-points, 270-point k-mesh for the density of states): 2.4 min on 16 vCPUs (AMD EPYC)."]}}